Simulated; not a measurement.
{"formula": "Li4Tm3YS8", "space_group": "R-3m", "property": "effective masses", "method": {"name": "r²SCAN without spin–orbit coupling or phonons, as the bare bands' conductivity masses, averaged over each edge's carriers at 300 K", "program": "Our DFT code and BoltzTraP2 26.3.1", "known_error": "We have no test with 4f electrons in the core, and in our tests against HSE06 with spin–orbit coupling, r²SCAN's mean masses were 8% off for the electrons of 12 semiconductors and 13% off for the holes of nine, which were mostly too light."}, "notes": ["A carrier's mass is the harmonic mean over directions.", "The distance to the next band is the least at one k-point, among the states within 0.1 eV of the edge.", "Real 4f levels, which are left out, can lie within the gap, and then take the place of a band edge.", "The calculated cell is nearly 4 copies of a smaller one. That folds the bands, so the next band can be the same one, brought from another wavevector.", "The remaining notes are on the crystal's structure and ground state.", "Tm is calculated as trivalent, with its 4f electrons held in the core, so their moment and levels are left out. Its PAW file is pslibrary's, regenerated with an added f projector that was set by agreement with VASP.", "Tm's empty 4f level may really lie below the conduction band, and narrow the gap.", "The gap in r²SCAN is usually too narrow, unless a real 4f level lies inside it."], "values": {"electron_mass_mₑ": 0.52, "electron_masses_by_direction_mₑ": {"in the ab plane": 0.48, "along c": 0.61}, "electron_density_of_states_mass_mₑ": 1.0, "effective_density_of_conduction_states_at_300_K_per_cm3": 2.6e+19, "distance_to_the_next_conduction_band_eV": 0.0, "hole_mass_mₑ": 0.96, "hole_masses_by_direction_mₑ": {"in the ab plane": 2.1, "along c": 0.46}, "hole_density_of_states_mass_mₑ": 2.8, "effective_density_of_valence_states_at_300_K_per_cm3": 1.2e+20, "distance_to_the_next_valence_band_eV": 0.03}, "structure": {"cell": {"a": 7.723, "c": 18.465}, "sites": [["Li", "3a", 0, 0, 0], ["Li", "9e", 0.5, 0, 0], ["Tm", "9d", 0.5, 0, 0.5], ["Y", "3b", 0, 0, 0.5], ["S", "6c", 0, 0, 0.2488], ["S", "18h", 0.1649, 0.8351, 0.084]], "relaxed_in": "r²SCAN", "starting_structure": "a calculated one from the Alexandria database"}, "ground_state": {"method": "r²SCAN", "program": "our DFT code", "energy_above_hull_meV_per_atom": 1, "magnetic_order_without_4f_moments": "none"}, "notes_on_the_results": {"notes": ["Two bands meet at the conduction bottom, to within 5 meV."]}, "run_times": {"this_property": ["Our DFT code, r²SCAN single point with band energies, 2 runs (16 atoms, 3×3×3 k-mesh): 8 s (bands at 1 k-point) and 21 s (bands at 31 k-points) on 4 vCPUs (Intel Xeon).", "Our DFT code, r²SCAN single point with band energies, 4 runs (16 atoms, 3×3×3 k-mesh): from 17 s (bands at 115 k-points) to 26 s (bands at 320 k-points) on 16 vCPUs (Intel Xeon), summing to 84 s.", "BoltzTraP2, band interpolation and Boltzmann transport (16 atoms, 6 bands, 250 irreducible k-points): 7 s on 4 vCPUs (AMD EPYC).", "Together these used 25 vCPU-minutes."]}}